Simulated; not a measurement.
{"formula": "Nb2NiGa3", "space_group": "P6_3/mmc", "property": "relaxed structure and formation energy", "method": {"name": "r²SCAN", "program": "dft", "known_error": "On alloys and other crystals with few anions or none in our tests, it missed measured formation enthalpies by 0.05 eV per atom and volumes by 1.5% on average. Its competing phases and elements may have used any of our builds. Put on one zero, their energies agreed within 0.13 meV per atom in nine of ten, but about one magnetic run in fifty ended in another state."}, "notes": ["A learned potential took the relaxation's first steps, and DFT finished it. No distortion of lower symmetry was looked for, except any that an order of spins or orbitals brings, so the crystal may be unstable against one.", "The hull is built from a list of measured and predicted phases of these elements, in the same method. Most of those were relaxed by a learned potential and then loosely by DFT, which in a few left the potential's cell as it was.", "In our tests the cohesive energies of 22 transition metals missed by 0.4 eV per atom on average, and a compound carries its elements' errors in proportion.", "The states at the Fermi level are averaged over about 0.1 eV.", "The formation energy is relative to bcc Nb, ferromagnetic fcc Ni and α-Ga.", "Our list of phases has no other structure of this formula, so none was compared."], "values": {"formation_energy_eV_per_atom": -0.478, "energy_above_hull_meV_per_atom": 0, "cohesive_energy_eV_per_atom": 4.82, "band_gap_eV": 0.0, "states_at_fermi_level_per_eV_per_atom": 0.3, "unenhanced_sommerfeld_coefficient_mJ_per_K2_per_mol_of_atoms": 0.7, "density_g_per_cm3": 8.64, "volume_Å3_per_atom": 14.53, "magnetic_order": "none", "dimensions_of_bonding": 3, "is_polar": false, "nearest_neighbours_Å": {"Ni–Ga": 2.45, "Nb–Nb": 2.82}, "neighbours": {"Nb": "4 Nb (1 at 2.82 and 3 at 3.13 Å), 9 Ga (3 at 2.88 and 6 at 2.90 Å) and 3 Ni at 2.98 Å", "Ni": "6 Ga at 2.45 Å and 6 Nb at 2.98 Å [icosahedron]", "Ga": "2 Ni at 2.45 Å, 4 Ga (2 at 2.51 and 2 at 2.57 Å) and 6 Nb (2 at 2.88 and 4 at 2.90 Å) [icosahedron]"}, "shortest_distances_of_other_pairs_Å": {"Ni–Ni": 3.9}, "lowest_mixture_of_other_formulas": [{"formula": "Nb3Ga2", "space_group": "P4/mbm", "share_of_atoms": 0.521, "formation_energy_eV_per_atom": -0.449, "structure_is_from": "the Materials Project"}, {"formula": "Ni2Ga3", "space_group": "P-3m1", "share_of_atoms": 0.417, "formation_energy_eV_per_atom": -0.426, "structure_is_from": "the Materials Project"}, {"formula": "NbGa2", "space_group": "Pnma", "share_of_atoms": 0.062, "formation_energy_eV_per_atom": -0.378, "structure_is_by_analogy": true}], "energy_above_that_mixture_meV_per_atom": -42}, "structure": {"cell": {"a": 5.078, "c": 7.806}, "sites": [["Nb", "4f", "1/3", "2/3", 0.0694], ["Ni", "2a", 0, 0, 0], ["Ga", "6h", 0.8313, 0.6626, 0.25]], "relaxed_in": "r²SCAN", "before_relaxation": {"source": "a calculated one from the Alexandria database", "space_group": "P6_3/mmc", "cell": {"a": 5.133, "c": 7.852}, "sites": [["Nb", "4f", "1/3", "2/3", 0.0703], ["Ni", "2a", 0, 0, 0], ["Ga", "6h", 0.8311, 0.6622, 0.25]]}}, "notes_on_the_results": {"notes": ["The relaxed crystal is itself among the listed phases, one from Alexandria.", "No lower state came from starting with parallel or opposed spins.", "Its electrons could fill whole bands, but these overlap the next by at least 0.96 eV."]}, "run_times": {"relaxation_and_ground_state": ["The learned potential PET-OMat, first guess at the structure, which DFT may not use (12 atoms): 14 s on 4 vCPUs (AMD EPYC).", "r²SCAN single point, 9 runs (12 atoms): from 9 s (240 k-points, light settings) to 19 s (700 k-points) on 4 vCPUs (AMD EPYC), summing to 2.0 min.", "r²SCAN single point, 3 runs (24 atoms, spin-polarised, light settings): from 18 s (147 k-points) to 22 s (120 k-points) on 16 vCPUs (AMD EPYC), summing to 61 s.", "r²SCAN relaxation (12 atoms, 320 k-points, 6 steps): 10 s on 16 vCPUs (AMD EPYC).", "r²SCAN single point with band energies (12 atoms, 320 k-points, bands at 129 k-points): 10 s on 16 vCPUs (AMD EPYC).", "Together these used 30 vCPU-minutes."]}}